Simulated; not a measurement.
{"series": "H beside an impurity on one As site of In₀.₅Ga₀.₅As (at As85) in a stack of Al₂O₃ on As-terminated In₀.₅Ga₀.₅As(001), by the impurity", "what_changes": "the impurity", "about": "These values are gathered from the members' own records, and the series may have further members that aren't given here. A pair of members is compared in the methods that have both. The methods disagree on it if two put it in opposite orders, each by more than any stated margin, and it's otherwise too close to tell if one is within that margin. Signs are counted likewise. A percentage is null where the mean size is within the margin. Agreement between methods doesn't show that they're right.", "quantities": [{"quantity": "the binding energy against the free atoms or radicals, in eV, with the Fermi level at mid-gap in In₀.₅Ga₀.₅As", "methods_and_checks": ["Plane-wave PAW DFT, with waves that fade out about a cutoff of 510 eV and end at 561, the one k-point (¼, ¼, ¼) and 0.01 eV of Gaussian smearing. The meta-GGA r²SCAN and the screened hybrid HSE06 each relaxed all the atoms, at a fixed lattice. The learned potential PET-MAD proposed the forms. Each defect is in its lowest held charge, and a group such as OH is whole unless a note says otherwise. A layer's band edges are calculated apart, in the same functional on a k-mesh, and lined up by the potential at its inner atoms. They are the bulk material's, and lack a thin layer's confinement, though a monolayer's are those of the lone sheet. A crystal's have r²SCAN's shift from spin–orbit coupling, which nothing else has, and a glass's lie in the tails of its bands. Against 10 measured activation energies of H₂'s reaction with dangling bonds and of the H's loss, with zero-point terms, HSE06 was 0.35 eV off on average (16% of their size). That missed our marks, but beat predicting no change between like cases. The others' mean misses were: HISS 0.36 eV (17%), r²SCAN 0.39 eV (18%). At the Si and Ge of a channel, its barriers counted from H₂ in the gas were on average 0.33 eV too low (21%), and its energies to free an H atom 0.48 eV too high (18%). Some of the measured barriers count from H₂ dissolved in the oxide, which could move that first error by 0.1 eV (6%) either way. Those are all in Si, SiGe, SiC or SiO₂, and no other material's, passivant's or step's energy was checked. r²SCAN's anharmonic X–H stretches were on average 2.6% from 12 measured ones, some of them on free surfaces. That failed our check, as it did no better between like cases than predicting no change. Against 10 measured levels of dangling bonds at Si and SiC under SiO₂, HSE06 was 0.58 eV off on average (28% of the gap). That failed our check, as it did no better between like cases than predicting no change. On Si its +1/0 levels were on average 0.31 eV too low (28%), and its 0/−1 levels 0.13 eV too high (12%). On SiC those of a C adatom over a second-layer C, which may not be the measured centre, were 2.01 eV too high (62%). Against 46 measured levels of main-group defects in bulk crystals, placed in the middle of such stacks' channels, HSE06 gave a value for 43, and was 0.13 eV off on average (7% of the gap). That missed our marks, but beat predicting no change between like cases. Against 24 measured levels of transition metals placed likewise, HSE06 was 0.18 eV off on average (13% of the gap). That passed our check. Against 9 measured levels in insulators, which are less surely assigned, HSE06 gave a value for 7, and was 0.54 eV off on average (8% of the insulator's calculated gap), mostly too low. That missed our marks, but beat predicting no change between like cases. Against 36 measured valence offsets at insulators, HSE06 was 0.73 eV off on average (36% of their size), mostly too low. That missed our marks, but beat predicting no change between like cases. HSE06's isotropic hyperfine couplings were a median of 22% from 9 measured ones. That missed our marks, but beat predicting no change between like cases. For Al₂O₃ on As-terminated In₀.₅Ga₀.₅As(001), the HSE06 barrier for holes from In₀.₅Ga₀.₅As into amorphous Al₂O₃, as a mean over its interfaces, is 1.17 eV (44%) over one laboratory's measurement. For Al₂O₃ on As-terminated In₀.₅Ga₀.₅As(001), the HSE06 barrier for electrons from the valence edge of In₀.₅Ga₀.₅As into amorphous Al₂O₃, as a mean over its interfaces, is 1.76 eV (52%) under the median of 2 laboratories' measurements. On Al₂O₃ on As-terminated In₀.₅Ga₀.₅As(001): Its faces' As was allowed to bond to the film's metal but not to O, which sets a large dipole. Seven As atoms there are threefold. In HSE06 the film's bands, and probably its defects' levels with them, lie 1.7 eV lower against the channel than on a cation-terminated (001) face, and the barrier for electrons is 1.1 eV in place of 2.8. Measured barriers are nearer the latter."], "members": [{"member": "C", "note": "At mid-gap HSE06 has the charge −1 when bare, and 0 with the passivant.", "HSE06": 3.14, "HISS": 3.3, "r²SCAN": 3.08}, {"member": "N", "note": "At mid-gap HSE06 has the charge 0 when bare, and +1 with the passivant. With the passivant: In HSE06 these atoms have left their sites in the clean stack, by up to 1.6 Å: in charge −1, Ga94. The energies and levels of such a charge include that rearrangement.", "HSE06": 3.02, "HISS": 3.18, "r²SCAN": 2.91}, {"member": "O", "note": "At mid-gap HSE06 has the charge +1 when bare, and +2 with the passivant. Bare: In HSE06 these atoms have left their sites in the clean stack, by up to 1.6 Å: in charge −1, Ga94. The energies and levels of such a charge include that rearrangement. Bare: In charge 0 the atoms ended in different forms in HSE06 and r²SCAN, so part of their difference is one of structure. With the passivant: In charge 0 the atoms ended in different forms in HSE06 and r²SCAN, so part of their difference is one of structure.", "HSE06": 2.48, "HISS": 2.63, "r²SCAN": 2.66}, {"member": "S", "note": "At mid-gap HSE06 has the charge +1 when bare, and 0 with the passivant.", "HSE06": 1.71, "HISS": 1.87, "r²SCAN": 1.84}, {"member": "Si", "note": "At mid-gap HSE06 has the charge −1 when bare, and 0 with the passivant. In HSE06's charge −1 and −2 the passivant isn't bonded to Si248, as it is in the rest. A level between the two sorts moves the passivant, which may have a barrier. With the passivant: In charge −2 the atoms ended in different forms in HSE06 and r²SCAN, so part of their difference is one of structure.", "HSE06": 2.36, "HISS": 2.42, "r²SCAN": 2.4}], "agreement": {"margin": 0.05, "all methods": {"on_each_member's_sign": {"agree": 5, "disagree": 0}, "on_each_pair's_order": {"agree": 10, "disagree": 0}}, "HISS against HSE06": {"on_each_member's_sign": {"agree": 5, "disagree": 0}, "on_each_pair's_order": {"agree": 10, "disagree": 0}, "mean_difference": 0.138, "mean_absolute_difference_as_percent_of_the_mean_size": 5.4, "mean_absolute_difference_in_changes_between_members_as_percent_of_their_mean_size": 6.0}, "r²SCAN against HSE06": {"on_each_member's_sign": {"agree": 5, "disagree": 0}, "on_each_pair's_order": {"agree": 10, "disagree": 0}, "mean_difference": 0.036, "mean_absolute_difference_as_percent_of_the_mean_size": 4.1, "mean_absolute_difference_in_changes_between_members_as_percent_of_their_mean_size": 21.9}}}, {"quantity": "the energy that passivation takes up, in eV, with atoms exchanged with their elements and the Fermi level at mid-gap in In₀.₅Ga₀.₅As", "methods_and_checks": ["Plane-wave PAW DFT, with waves that fade out about a cutoff of 510 eV and end at 561, the one k-point (¼, ¼, ¼) and 0.01 eV of Gaussian smearing. The meta-GGA r²SCAN and the screened hybrid HSE06 each relaxed all the atoms, at a fixed lattice. The learned potential PET-MAD proposed the forms. Each defect is in its lowest held charge, and a group such as OH is whole unless a note says otherwise. A layer's band edges are calculated apart, in the same functional on a k-mesh, and lined up by the potential at its inner atoms. They are the bulk material's, and lack a thin layer's confinement, though a monolayer's are those of the lone sheet. A crystal's have r²SCAN's shift from spin–orbit coupling, which nothing else has, and a glass's lie in the tails of its bands. Against 10 measured activation energies of H₂'s reaction with dangling bonds and of the H's loss, with zero-point terms, HSE06 was 0.35 eV off on average (16% of their size). That missed our marks, but beat predicting no change between like cases. The others' mean misses were: HISS 0.36 eV (17%), r²SCAN 0.39 eV (18%). At the Si and Ge of a channel, its barriers counted from H₂ in the gas were on average 0.33 eV too low (21%), and its energies to free an H atom 0.48 eV too high (18%). Some of the measured barriers count from H₂ dissolved in the oxide, which could move that first error by 0.1 eV (6%) either way. Those are all in Si, SiGe, SiC or SiO₂, and no other material's, passivant's or step's energy was checked. r²SCAN's anharmonic X–H stretches were on average 2.6% from 12 measured ones, some of them on free surfaces. That failed our check, as it did no better between like cases than predicting no change. Against 10 measured levels of dangling bonds at Si and SiC under SiO₂, HSE06 was 0.58 eV off on average (28% of the gap). That failed our check, as it did no better between like cases than predicting no change. On Si its +1/0 levels were on average 0.31 eV too low (28%), and its 0/−1 levels 0.13 eV too high (12%). On SiC those of a C adatom over a second-layer C, which may not be the measured centre, were 2.01 eV too high (62%). Against 46 measured levels of main-group defects in bulk crystals, placed in the middle of such stacks' channels, HSE06 gave a value for 43, and was 0.13 eV off on average (7% of the gap). That missed our marks, but beat predicting no change between like cases. Against 24 measured levels of transition metals placed likewise, HSE06 was 0.18 eV off on average (13% of the gap). That passed our check. Against 9 measured levels in insulators, which are less surely assigned, HSE06 gave a value for 7, and was 0.54 eV off on average (8% of the insulator's calculated gap), mostly too low. That missed our marks, but beat predicting no change between like cases. Against 36 measured valence offsets at insulators, HSE06 was 0.73 eV off on average (36% of their size), mostly too low. That missed our marks, but beat predicting no change between like cases. HSE06's isotropic hyperfine couplings were a median of 22% from 9 measured ones. That missed our marks, but beat predicting no change between like cases. For Al₂O₃ on As-terminated In₀.₅Ga₀.₅As(001), the HSE06 barrier for holes from In₀.₅Ga₀.₅As into amorphous Al₂O₃, as a mean over its interfaces, is 1.17 eV (44%) over one laboratory's measurement. For Al₂O₃ on As-terminated In₀.₅Ga₀.₅As(001), the HSE06 barrier for electrons from the valence edge of In₀.₅Ga₀.₅As into amorphous Al₂O₃, as a mean over its interfaces, is 1.76 eV (52%) under the median of 2 laboratories' measurements. On Al₂O₃ on As-terminated In₀.₅Ga₀.₅As(001): Its faces' As was allowed to bond to the film's metal but not to O, which sets a large dipole. Seven As atoms there are threefold. In HSE06 the film's bands, and probably its defects' levels with them, lie 1.7 eV lower against the channel than on a cation-terminated (001) face, and the barrier for electrons is 1.1 eV in place of 2.8. Measured barriers are nearer the latter."], "members": [{"member": "C", "note": "At mid-gap HSE06 has the charge −1 when bare, and 0 with the passivant.", "HISS": -1.04, "r²SCAN": -0.75}, {"member": "N", "note": "At mid-gap HSE06 has the charge 0 when bare, and +1 with the passivant. With the passivant: In HSE06 these atoms have left their sites in the clean stack, by up to 1.6 Å: in charge −1, Ga94. The energies and levels of such a charge include that rearrangement.", "HSE06": -0.75, "HISS": -0.92, "r²SCAN": -0.57}, {"member": "O", "note": "At mid-gap HSE06 has the charge +1 when bare, and +2 with the passivant. Bare: In HSE06 these atoms have left their sites in the clean stack, by up to 1.6 Å: in charge −1, Ga94. The energies and levels of such a charge include that rearrangement. Bare: In charge 0 the atoms ended in different forms in HSE06 and r²SCAN, so part of their difference is one of structure. With the passivant: In charge 0 the atoms ended in different forms in HSE06 and r²SCAN, so part of their difference is one of structure.", "HSE06": -0.21, "HISS": -0.37, "r²SCAN": -0.32}, {"member": "S", "note": "At mid-gap HSE06 has the charge +1 when bare, and 0 with the passivant.", "HSE06": 0.56, "HISS": 0.39, "r²SCAN": 0.5}, {"member": "Si", "note": "At mid-gap HSE06 has the charge −1 when bare, and 0 with the passivant. In HSE06's charge −1 and −2 the passivant isn't bonded to Si248, as it is in the rest. A level between the two sorts moves the passivant, which may have a barrier. With the passivant: In charge −2 the atoms ended in different forms in HSE06 and r²SCAN, so part of their difference is one of structure.", "HSE06": -0.1, "HISS": -0.15, "r²SCAN": -0.07}]}, {"quantity": "the level 0/−1 with the passivant, in eV over the valence edge of In₀.₅Ga₀.₅As", "methods_and_checks": ["Plane-wave PAW DFT, with waves that fade out about a cutoff of 510 eV and end at 561, the one k-point (¼, ¼, ¼) and 0.01 eV of Gaussian smearing. The meta-GGA r²SCAN and the screened hybrid HSE06 each relaxed all the atoms, at a fixed lattice. The learned potential PET-MAD proposed the forms. Each defect is in its lowest held charge, and a group such as OH is whole unless a note says otherwise. A layer's band edges are calculated apart, in the same functional on a k-mesh, and lined up by the potential at its inner atoms. They are the bulk material's, and lack a thin layer's confinement, though a monolayer's are those of the lone sheet. A crystal's have r²SCAN's shift from spin–orbit coupling, which nothing else has, and a glass's lie in the tails of its bands. Against 10 measured activation energies of H₂'s reaction with dangling bonds and of the H's loss, with zero-point terms, HSE06 was 0.35 eV off on average (16% of their size). That missed our marks, but beat predicting no change between like cases. The others' mean misses were: HISS 0.36 eV (17%), r²SCAN 0.39 eV (18%). At the Si and Ge of a channel, its barriers counted from H₂ in the gas were on average 0.33 eV too low (21%), and its energies to free an H atom 0.48 eV too high (18%). Some of the measured barriers count from H₂ dissolved in the oxide, which could move that first error by 0.1 eV (6%) either way. Those are all in Si, SiGe, SiC or SiO₂, and no other material's, passivant's or step's energy was checked. r²SCAN's anharmonic X–H stretches were on average 2.6% from 12 measured ones, some of them on free surfaces. That failed our check, as it did no better between like cases than predicting no change. Against 10 measured levels of dangling bonds at Si and SiC under SiO₂, HSE06 was 0.58 eV off on average (28% of the gap). That failed our check, as it did no better between like cases than predicting no change. On Si its +1/0 levels were on average 0.31 eV too low (28%), and its 0/−1 levels 0.13 eV too high (12%). On SiC those of a C adatom over a second-layer C, which may not be the measured centre, were 2.01 eV too high (62%). Against 46 measured levels of main-group defects in bulk crystals, placed in the middle of such stacks' channels, HSE06 gave a value for 43, and was 0.13 eV off on average (7% of the gap). That missed our marks, but beat predicting no change between like cases. Against 24 measured levels of transition metals placed likewise, HSE06 was 0.18 eV off on average (13% of the gap). That passed our check. Against 9 measured levels in insulators, which are less surely assigned, HSE06 gave a value for 7, and was 0.54 eV off on average (8% of the insulator's calculated gap), mostly too low. That missed our marks, but beat predicting no change between like cases. Against 36 measured valence offsets at insulators, HSE06 was 0.73 eV off on average (36% of their size), mostly too low. That missed our marks, but beat predicting no change between like cases. HSE06's isotropic hyperfine couplings were a median of 22% from 9 measured ones. That missed our marks, but beat predicting no change between like cases. For Al₂O₃ on As-terminated In₀.₅Ga₀.₅As(001), the HSE06 barrier for holes from In₀.₅Ga₀.₅As into amorphous Al₂O₃, as a mean over its interfaces, is 1.17 eV (44%) over one laboratory's measurement. For Al₂O₃ on As-terminated In₀.₅Ga₀.₅As(001), the HSE06 barrier for electrons from the valence edge of In₀.₅Ga₀.₅As into amorphous Al₂O₃, as a mean over its interfaces, is 1.76 eV (52%) under the median of 2 laboratories' measurements. On Al₂O₃ on As-terminated In₀.₅Ga₀.₅As(001): Its faces' As was allowed to bond to the film's metal but not to O, which sets a large dipole. Seven As atoms there are threefold. In HSE06 the film's bands, and probably its defects' levels with them, lie 1.7 eV lower against the channel than on a cation-terminated (001) face, and the barrier for electrons is 1.1 eV in place of 2.8. Measured barriers are nearer the latter."], "members": [{"member": "C", "note": "In HSE06 these two charges are never the lowest together.", "HSE06": 1.12, "HISS": 1.37, "TASK": 1.07, "r²SCAN": 0.87}, {"member": "N", "note": "In HSE06 these two charges are never the lowest together. With the passivant: In HSE06 these atoms have left their sites in the clean stack, by up to 1.6 Å: in charge −1, Ga94. The energies and levels of such a charge include that rearrangement.", "HSE06": 0.57, "HISS": 0.82, "TASK": 0.73, "r²SCAN": 0.44}, {"member": "Si", "note": "In HSE06 these two charges are never the lowest together. In HSE06's charge −1 and −2 the passivant isn't bonded to Si248, as it is in the rest. A level between the two sorts moves the passivant, which may have a barrier. With the passivant: In charge −2 the atoms ended in different forms in HSE06 and r²SCAN, so part of their difference is one of structure.", "HSE06": 1.59, "HISS": 1.78, "TASK": 1.49, "r²SCAN": 1.3}], "agreement": {"margin": 0.05, "HISS against HSE06": {"on_each_member's_sign": {"agree": 3, "disagree": 0}, "on_each_pair's_order": {"agree": 3, "disagree": 0}, "mean_difference": 0.23, "mean_absolute_difference_as_percent_of_the_mean_size": 21.0, "mean_absolute_difference_in_changes_between_members_as_percent_of_their_mean_size": 5.9}, "TASK against HSE06": {"on_each_member's_sign": {"agree": 3, "disagree": 0}, "on_each_pair's_order": {"agree": 3, "disagree": 0}, "mean_difference": 0.00333, "mean_absolute_difference_as_percent_of_the_mean_size": 9.5, "mean_absolute_difference_in_changes_between_members_as_percent_of_their_mean_size": 25.5}, "r²SCAN against HSE06": {"on_each_member's_sign": {"agree": 3, "disagree": 0}, "on_each_pair's_order": {"agree": 3, "disagree": 0}, "mean_difference": -0.223, "mean_absolute_difference_as_percent_of_the_mean_size": 20.4, "mean_absolute_difference_in_changes_between_members_as_percent_of_their_mean_size": 15.7}}}, {"quantity": "the level 0/−2 with the passivant, in eV over the valence edge of In₀.₅Ga₀.₅As", "methods_and_checks": ["Plane-wave PAW DFT, with waves that fade out about a cutoff of 510 eV and end at 561, the one k-point (¼, ¼, ¼) and 0.01 eV of Gaussian smearing. The meta-GGA r²SCAN and the screened hybrid HSE06 each relaxed all the atoms, at a fixed lattice. The learned potential PET-MAD proposed the forms. Each defect is in its lowest held charge, and a group such as OH is whole unless a note says otherwise. A layer's band edges are calculated apart, in the same functional on a k-mesh, and lined up by the potential at its inner atoms. They are the bulk material's, and lack a thin layer's confinement, though a monolayer's are those of the lone sheet. A crystal's have r²SCAN's shift from spin–orbit coupling, which nothing else has, and a glass's lie in the tails of its bands. Against 10 measured activation energies of H₂'s reaction with dangling bonds and of the H's loss, with zero-point terms, HSE06 was 0.35 eV off on average (16% of their size). That missed our marks, but beat predicting no change between like cases. The others' mean misses were: HISS 0.36 eV (17%), r²SCAN 0.39 eV (18%). At the Si and Ge of a channel, its barriers counted from H₂ in the gas were on average 0.33 eV too low (21%), and its energies to free an H atom 0.48 eV too high (18%). Some of the measured barriers count from H₂ dissolved in the oxide, which could move that first error by 0.1 eV (6%) either way. Those are all in Si, SiGe, SiC or SiO₂, and no other material's, passivant's or step's energy was checked. r²SCAN's anharmonic X–H stretches were on average 2.6% from 12 measured ones, some of them on free surfaces. That failed our check, as it did no better between like cases than predicting no change. Against 10 measured levels of dangling bonds at Si and SiC under SiO₂, HSE06 was 0.58 eV off on average (28% of the gap). That failed our check, as it did no better between like cases than predicting no change. On Si its +1/0 levels were on average 0.31 eV too low (28%), and its 0/−1 levels 0.13 eV too high (12%). On SiC those of a C adatom over a second-layer C, which may not be the measured centre, were 2.01 eV too high (62%). Against 46 measured levels of main-group defects in bulk crystals, placed in the middle of such stacks' channels, HSE06 gave a value for 43, and was 0.13 eV off on average (7% of the gap). That missed our marks, but beat predicting no change between like cases. Against 24 measured levels of transition metals placed likewise, HSE06 was 0.18 eV off on average (13% of the gap). That passed our check. Against 9 measured levels in insulators, which are less surely assigned, HSE06 gave a value for 7, and was 0.54 eV off on average (8% of the insulator's calculated gap), mostly too low. That missed our marks, but beat predicting no change between like cases. Against 36 measured valence offsets at insulators, HSE06 was 0.73 eV off on average (36% of their size), mostly too low. That missed our marks, but beat predicting no change between like cases. HSE06's isotropic hyperfine couplings were a median of 22% from 9 measured ones. That missed our marks, but beat predicting no change between like cases. For Al₂O₃ on As-terminated In₀.₅Ga₀.₅As(001), the HSE06 barrier for holes from In₀.₅Ga₀.₅As into amorphous Al₂O₃, as a mean over its interfaces, is 1.17 eV (44%) over one laboratory's measurement. For Al₂O₃ on As-terminated In₀.₅Ga₀.₅As(001), the HSE06 barrier for electrons from the valence edge of In₀.₅Ga₀.₅As into amorphous Al₂O₃, as a mean over its interfaces, is 1.76 eV (52%) under the median of 2 laboratories' measurements. On Al₂O₃ on As-terminated In₀.₅Ga₀.₅As(001): Its faces' As was allowed to bond to the film's metal but not to O, which sets a large dipole. Seven As atoms there are threefold. In HSE06 the film's bands, and probably its defects' levels with them, lie 1.7 eV lower against the channel than on a cation-terminated (001) face, and the barrier for electrons is 1.1 eV in place of 2.8. Measured barriers are nearer the latter."], "members": [{"member": "C", "HSE06": 1.0, "HISS": 1.25, "TASK": 0.94, "r²SCAN": 0.78}, {"member": "Si", "note": "In HSE06's charge −1 and −2 the passivant isn't bonded to Si248, as it is in the rest. A level between the two sorts moves the passivant, which may have a barrier. With the passivant: In charge −2 the atoms ended in different forms in HSE06 and r²SCAN, so part of their difference is one of structure.", "HSE06": 1.18, "HISS": 1.37, "TASK": 1.13, "r²SCAN": 0.95}], "agreement": {"margin": 0.05, "HISS against HSE06": {"on_each_member's_sign": {"agree": 2, "disagree": 0}, "on_each_pair's_order": {"agree": 1, "disagree": 0}, "mean_difference": 0.22, "mean_absolute_difference_as_percent_of_the_mean_size": 20.2, "mean_absolute_difference_in_changes_between_members_as_percent_of_their_mean_size": 33.3}, "TASK against HSE06": {"on_each_member's_sign": {"agree": 2, "disagree": 0}, "on_each_pair's_order": {"agree": 1, "disagree": 0}, "mean_difference": -0.055, "mean_absolute_difference_as_percent_of_the_mean_size": 5.0, "mean_absolute_difference_in_changes_between_members_as_percent_of_their_mean_size": 5.6}, "r²SCAN against HSE06": {"on_each_member's_sign": {"agree": 2, "disagree": 0}, "on_each_pair's_order": {"agree": 1, "disagree": 0}, "mean_difference": -0.225, "mean_absolute_difference_as_percent_of_the_mean_size": 20.6, "mean_absolute_difference_in_changes_between_members_as_percent_of_their_mean_size": 5.6}}}, {"quantity": "the level −1/−2 with the passivant, in eV over the valence edge of In₀.₅Ga₀.₅As", "methods_and_checks": ["Plane-wave PAW DFT, with waves that fade out about a cutoff of 510 eV and end at 561, the one k-point (¼, ¼, ¼) and 0.01 eV of Gaussian smearing. The meta-GGA r²SCAN and the screened hybrid HSE06 each relaxed all the atoms, at a fixed lattice. The learned potential PET-MAD proposed the forms. Each defect is in its lowest held charge, and a group such as OH is whole unless a note says otherwise. A layer's band edges are calculated apart, in the same functional on a k-mesh, and lined up by the potential at its inner atoms. They are the bulk material's, and lack a thin layer's confinement, though a monolayer's are those of the lone sheet. A crystal's have r²SCAN's shift from spin–orbit coupling, which nothing else has, and a glass's lie in the tails of its bands. Against 10 measured activation energies of H₂'s reaction with dangling bonds and of the H's loss, with zero-point terms, HSE06 was 0.35 eV off on average (16% of their size). That missed our marks, but beat predicting no change between like cases. The others' mean misses were: HISS 0.36 eV (17%), r²SCAN 0.39 eV (18%). At the Si and Ge of a channel, its barriers counted from H₂ in the gas were on average 0.33 eV too low (21%), and its energies to free an H atom 0.48 eV too high (18%). Some of the measured barriers count from H₂ dissolved in the oxide, which could move that first error by 0.1 eV (6%) either way. Those are all in Si, SiGe, SiC or SiO₂, and no other material's, passivant's or step's energy was checked. r²SCAN's anharmonic X–H stretches were on average 2.6% from 12 measured ones, some of them on free surfaces. That failed our check, as it did no better between like cases than predicting no change. Against 10 measured levels of dangling bonds at Si and SiC under SiO₂, HSE06 was 0.58 eV off on average (28% of the gap). That failed our check, as it did no better between like cases than predicting no change. On Si its +1/0 levels were on average 0.31 eV too low (28%), and its 0/−1 levels 0.13 eV too high (12%). On SiC those of a C adatom over a second-layer C, which may not be the measured centre, were 2.01 eV too high (62%). Against 46 measured levels of main-group defects in bulk crystals, placed in the middle of such stacks' channels, HSE06 gave a value for 43, and was 0.13 eV off on average (7% of the gap). That missed our marks, but beat predicting no change between like cases. Against 24 measured levels of transition metals placed likewise, HSE06 was 0.18 eV off on average (13% of the gap). That passed our check. Against 9 measured levels in insulators, which are less surely assigned, HSE06 gave a value for 7, and was 0.54 eV off on average (8% of the insulator's calculated gap), mostly too low. That missed our marks, but beat predicting no change between like cases. Against 36 measured valence offsets at insulators, HSE06 was 0.73 eV off on average (36% of their size), mostly too low. That missed our marks, but beat predicting no change between like cases. HSE06's isotropic hyperfine couplings were a median of 22% from 9 measured ones. That missed our marks, but beat predicting no change between like cases. For Al₂O₃ on As-terminated In₀.₅Ga₀.₅As(001), the HSE06 barrier for holes from In₀.₅Ga₀.₅As into amorphous Al₂O₃, as a mean over its interfaces, is 1.17 eV (44%) over one laboratory's measurement. For Al₂O₃ on As-terminated In₀.₅Ga₀.₅As(001), the HSE06 barrier for electrons from the valence edge of In₀.₅Ga₀.₅As into amorphous Al₂O₃, as a mean over its interfaces, is 1.76 eV (52%) under the median of 2 laboratories' measurements. On Al₂O₃ on As-terminated In₀.₅Ga₀.₅As(001): Its faces' As was allowed to bond to the film's metal but not to O, which sets a large dipole. Seven As atoms there are threefold. In HSE06 the film's bands, and probably its defects' levels with them, lie 1.7 eV lower against the channel than on a cation-terminated (001) face, and the barrier for electrons is 1.1 eV in place of 2.8. Measured barriers are nearer the latter."], "members": [{"member": "C", "note": "In HSE06 these two charges are never the lowest together.", "r²SCAN": 0.69}, {"member": "Si", "note": "In HSE06 these two charges are never the lowest together. In HSE06's charge −1 and −2 the passivant isn't bonded to Si248, as it is in the rest. A level between the two sorts moves the passivant, which may have a barrier. With the passivant: In charge −2 the atoms ended in different forms in HSE06 and r²SCAN, so part of their difference is one of structure.", "HSE06": 0.77, "HISS": 0.95, "TASK": 0.77, "r²SCAN": 0.59}]}, {"quantity": "the level +1/0 with the passivant, in eV over the valence edge of In₀.₅Ga₀.₅As", "methods_and_checks": ["Plane-wave PAW DFT, with waves that fade out about a cutoff of 510 eV and end at 561, the one k-point (¼, ¼, ¼) and 0.01 eV of Gaussian smearing. The meta-GGA r²SCAN and the screened hybrid HSE06 each relaxed all the atoms, at a fixed lattice. The learned potential PET-MAD proposed the forms. Each defect is in its lowest held charge, and a group such as OH is whole unless a note says otherwise. A layer's band edges are calculated apart, in the same functional on a k-mesh, and lined up by the potential at its inner atoms. They are the bulk material's, and lack a thin layer's confinement, though a monolayer's are those of the lone sheet. A crystal's have r²SCAN's shift from spin–orbit coupling, which nothing else has, and a glass's lie in the tails of its bands. Against 10 measured activation energies of H₂'s reaction with dangling bonds and of the H's loss, with zero-point terms, HSE06 was 0.35 eV off on average (16% of their size). That missed our marks, but beat predicting no change between like cases. The others' mean misses were: HISS 0.36 eV (17%), r²SCAN 0.39 eV (18%). At the Si and Ge of a channel, its barriers counted from H₂ in the gas were on average 0.33 eV too low (21%), and its energies to free an H atom 0.48 eV too high (18%). Some of the measured barriers count from H₂ dissolved in the oxide, which could move that first error by 0.1 eV (6%) either way. Those are all in Si, SiGe, SiC or SiO₂, and no other material's, passivant's or step's energy was checked. r²SCAN's anharmonic X–H stretches were on average 2.6% from 12 measured ones, some of them on free surfaces. That failed our check, as it did no better between like cases than predicting no change. Against 10 measured levels of dangling bonds at Si and SiC under SiO₂, HSE06 was 0.58 eV off on average (28% of the gap). That failed our check, as it did no better between like cases than predicting no change. On Si its +1/0 levels were on average 0.31 eV too low (28%), and its 0/−1 levels 0.13 eV too high (12%). On SiC those of a C adatom over a second-layer C, which may not be the measured centre, were 2.01 eV too high (62%). Against 46 measured levels of main-group defects in bulk crystals, placed in the middle of such stacks' channels, HSE06 gave a value for 43, and was 0.13 eV off on average (7% of the gap). That missed our marks, but beat predicting no change between like cases. Against 24 measured levels of transition metals placed likewise, HSE06 was 0.18 eV off on average (13% of the gap). That passed our check. Against 9 measured levels in insulators, which are less surely assigned, HSE06 gave a value for 7, and was 0.54 eV off on average (8% of the insulator's calculated gap), mostly too low. That missed our marks, but beat predicting no change between like cases. Against 36 measured valence offsets at insulators, HSE06 was 0.73 eV off on average (36% of their size), mostly too low. That missed our marks, but beat predicting no change between like cases. HSE06's isotropic hyperfine couplings were a median of 22% from 9 measured ones. That missed our marks, but beat predicting no change between like cases. For Al₂O₃ on As-terminated In₀.₅Ga₀.₅As(001), the HSE06 barrier for holes from In₀.₅Ga₀.₅As into amorphous Al₂O₃, as a mean over its interfaces, is 1.17 eV (44%) over one laboratory's measurement. For Al₂O₃ on As-terminated In₀.₅Ga₀.₅As(001), the HSE06 barrier for electrons from the valence edge of In₀.₅Ga₀.₅As into amorphous Al₂O₃, as a mean over its interfaces, is 1.76 eV (52%) under the median of 2 laboratories' measurements. On Al₂O₃ on As-terminated In₀.₅Ga₀.₅As(001): Its faces' As was allowed to bond to the film's metal but not to O, which sets a large dipole. Seven As atoms there are threefold. In HSE06 the film's bands, and probably its defects' levels with them, lie 1.7 eV lower against the channel than on a cation-terminated (001) face, and the barrier for electrons is 1.1 eV in place of 2.8. Measured barriers are nearer the latter."], "members": [{"member": "N", "note": "In HSE06 these two charges are never the lowest together. With the passivant: In HSE06 these atoms have left their sites in the clean stack, by up to 1.6 Å: in charge −1, Ga94. The energies and levels of such a charge include that rearrangement.", "HSE06": 0.75, "HISS": 0.84, "TASK": 0.63, "r²SCAN": 0.45}, {"member": "O", "note": "In HSE06 these two charges are never the lowest together. Bare: In HSE06 these atoms have left their sites in the clean stack, by up to 1.6 Å: in charge −1, Ga94. The energies and levels of such a charge include that rearrangement. Bare: In charge 0 the atoms ended in different forms in HSE06 and r²SCAN, so part of their difference is one of structure. With the passivant: In charge 0 the atoms ended in different forms in HSE06 and r²SCAN, so part of their difference is one of structure.", "HSE06": 0.23, "HISS": 0.41, "TASK": 0.25, "r²SCAN": -0.11}, {"member": "S", "note": "In HSE06 these two charges are never the lowest together.", "HSE06": -0.36, "HISS": -0.32, "TASK": -0.71, "r²SCAN": -0.58}], "agreement": {"margin": 0.05, "HISS against HSE06": {"on_each_member's_sign": {"agree": 3, "disagree": 0}, "on_each_pair's_order": {"agree": 3, "disagree": 0}, "mean_difference": 0.103, "mean_absolute_difference_as_percent_of_the_mean_size": 23.1, "mean_absolute_difference_in_changes_between_members_as_percent_of_their_mean_size": 12.6}, "TASK against HSE06": {"on_each_member's_sign": {"agree": 3, "disagree": 0}, "on_each_pair's_order": {"agree": 3, "disagree": 0}, "mean_difference": -0.15, "mean_absolute_difference_as_percent_of_the_mean_size": 36.6, "mean_absolute_difference_in_changes_between_members_as_percent_of_their_mean_size": 33.3}, "r²SCAN against HSE06": {"on_each_member's_sign": {"agree": 2, "disagree": 1}, "on_each_pair's_order": {"agree": 3, "disagree": 0}, "mean_difference": -0.287, "mean_absolute_difference_as_percent_of_the_mean_size": 64.2, "mean_absolute_difference_in_changes_between_members_as_percent_of_their_mean_size": 10.8}}}, {"quantity": "the level +2/+1 with the passivant, in eV over the valence edge of In₀.₅Ga₀.₅As", "methods_and_checks": ["Plane-wave PAW DFT, with waves that fade out about a cutoff of 510 eV and end at 561, the one k-point (¼, ¼, ¼) and 0.01 eV of Gaussian smearing. The meta-GGA r²SCAN and the screened hybrid HSE06 each relaxed all the atoms, at a fixed lattice. The learned potential PET-MAD proposed the forms. Each defect is in its lowest held charge, and a group such as OH is whole unless a note says otherwise. A layer's band edges are calculated apart, in the same functional on a k-mesh, and lined up by the potential at its inner atoms. They are the bulk material's, and lack a thin layer's confinement, though a monolayer's are those of the lone sheet. A crystal's have r²SCAN's shift from spin–orbit coupling, which nothing else has, and a glass's lie in the tails of its bands. Against 10 measured activation energies of H₂'s reaction with dangling bonds and of the H's loss, with zero-point terms, HSE06 was 0.35 eV off on average (16% of their size). That missed our marks, but beat predicting no change between like cases. The others' mean misses were: HISS 0.36 eV (17%), r²SCAN 0.39 eV (18%). At the Si and Ge of a channel, its barriers counted from H₂ in the gas were on average 0.33 eV too low (21%), and its energies to free an H atom 0.48 eV too high (18%). Some of the measured barriers count from H₂ dissolved in the oxide, which could move that first error by 0.1 eV (6%) either way. Those are all in Si, SiGe, SiC or SiO₂, and no other material's, passivant's or step's energy was checked. r²SCAN's anharmonic X–H stretches were on average 2.6% from 12 measured ones, some of them on free surfaces. That failed our check, as it did no better between like cases than predicting no change. Against 10 measured levels of dangling bonds at Si and SiC under SiO₂, HSE06 was 0.58 eV off on average (28% of the gap). That failed our check, as it did no better between like cases than predicting no change. On Si its +1/0 levels were on average 0.31 eV too low (28%), and its 0/−1 levels 0.13 eV too high (12%). On SiC those of a C adatom over a second-layer C, which may not be the measured centre, were 2.01 eV too high (62%). Against 46 measured levels of main-group defects in bulk crystals, placed in the middle of such stacks' channels, HSE06 gave a value for 43, and was 0.13 eV off on average (7% of the gap). That missed our marks, but beat predicting no change between like cases. Against 24 measured levels of transition metals placed likewise, HSE06 was 0.18 eV off on average (13% of the gap). That passed our check. Against 9 measured levels in insulators, which are less surely assigned, HSE06 gave a value for 7, and was 0.54 eV off on average (8% of the insulator's calculated gap), mostly too low. That missed our marks, but beat predicting no change between like cases. Against 36 measured valence offsets at insulators, HSE06 was 0.73 eV off on average (36% of their size), mostly too low. That missed our marks, but beat predicting no change between like cases. HSE06's isotropic hyperfine couplings were a median of 22% from 9 measured ones. That missed our marks, but beat predicting no change between like cases. For Al₂O₃ on As-terminated In₀.₅Ga₀.₅As(001), the HSE06 barrier for holes from In₀.₅Ga₀.₅As into amorphous Al₂O₃, as a mean over its interfaces, is 1.17 eV (44%) over one laboratory's measurement. For Al₂O₃ on As-terminated In₀.₅Ga₀.₅As(001), the HSE06 barrier for electrons from the valence edge of In₀.₅Ga₀.₅As into amorphous Al₂O₃, as a mean over its interfaces, is 1.76 eV (52%) under the median of 2 laboratories' measurements. On Al₂O₃ on As-terminated In₀.₅Ga₀.₅As(001): Its faces' As was allowed to bond to the film's metal but not to O, which sets a large dipole. Seven As atoms there are threefold. In HSE06 the film's bands, and probably its defects' levels with them, lie 1.7 eV lower against the channel than on a cation-terminated (001) face, and the barrier for electrons is 1.1 eV in place of 2.8. Measured barriers are nearer the latter."], "members": [{"member": "O", "note": "In HSE06 these two charges are never the lowest together. Bare: In HSE06 these atoms have left their sites in the clean stack, by up to 1.6 Å: in charge −1, Ga94. The energies and levels of such a charge include that rearrangement. Bare: In charge 0 the atoms ended in different forms in HSE06 and r²SCAN, so part of their difference is one of structure. With the passivant: In charge 0 the atoms ended in different forms in HSE06 and r²SCAN, so part of their difference is one of structure.", "HSE06": 0.29, "HISS": 0.38, "TASK": 0.06, "r²SCAN": 0.03}, {"member": "S", "note": "In HSE06 these two charges are never the lowest together.", "HSE06": 0.7, "HISS": 0.82, "TASK": 0.7, "r²SCAN": 0.47}], "agreement": {"margin": 0.05, "HISS against HSE06": {"on_each_member's_sign": {"agree": 2, "disagree": 0}, "on_each_pair's_order": {"agree": 1, "disagree": 0}, "mean_difference": 0.105, "mean_absolute_difference_as_percent_of_the_mean_size": 21.2, "mean_absolute_difference_in_changes_between_members_as_percent_of_their_mean_size": 7.3}, "TASK against HSE06": {"on_each_member's_sign": {"agree": 2, "disagree": 0}, "on_each_pair's_order": {"agree": 1, "disagree": 0}, "mean_difference": -0.115, "mean_absolute_difference_as_percent_of_the_mean_size": 23.2, "mean_absolute_difference_in_changes_between_members_as_percent_of_their_mean_size": 56.1}, "r²SCAN against HSE06": {"on_each_member's_sign": {"agree": 1, "disagree": 0, "too_close_to_tell": 1}, "on_each_pair's_order": {"agree": 1, "disagree": 0}, "mean_difference": -0.245, "mean_absolute_difference_as_percent_of_the_mean_size": 49.5, "mean_absolute_difference_in_changes_between_members_as_percent_of_their_mean_size": 7.3}}}, {"quantity": "the level +2/0 with the passivant, in eV over the valence edge of In₀.₅Ga₀.₅As", "methods_and_checks": ["Plane-wave PAW DFT, with waves that fade out about a cutoff of 510 eV and end at 561, the one k-point (¼, ¼, ¼) and 0.01 eV of Gaussian smearing. The meta-GGA r²SCAN and the screened hybrid HSE06 each relaxed all the atoms, at a fixed lattice. The learned potential PET-MAD proposed the forms. Each defect is in its lowest held charge, and a group such as OH is whole unless a note says otherwise. A layer's band edges are calculated apart, in the same functional on a k-mesh, and lined up by the potential at its inner atoms. They are the bulk material's, and lack a thin layer's confinement, though a monolayer's are those of the lone sheet. A crystal's have r²SCAN's shift from spin–orbit coupling, which nothing else has, and a glass's lie in the tails of its bands. Against 10 measured activation energies of H₂'s reaction with dangling bonds and of the H's loss, with zero-point terms, HSE06 was 0.35 eV off on average (16% of their size). That missed our marks, but beat predicting no change between like cases. The others' mean misses were: HISS 0.36 eV (17%), r²SCAN 0.39 eV (18%). At the Si and Ge of a channel, its barriers counted from H₂ in the gas were on average 0.33 eV too low (21%), and its energies to free an H atom 0.48 eV too high (18%). Some of the measured barriers count from H₂ dissolved in the oxide, which could move that first error by 0.1 eV (6%) either way. Those are all in Si, SiGe, SiC or SiO₂, and no other material's, passivant's or step's energy was checked. r²SCAN's anharmonic X–H stretches were on average 2.6% from 12 measured ones, some of them on free surfaces. That failed our check, as it did no better between like cases than predicting no change. Against 10 measured levels of dangling bonds at Si and SiC under SiO₂, HSE06 was 0.58 eV off on average (28% of the gap). That failed our check, as it did no better between like cases than predicting no change. On Si its +1/0 levels were on average 0.31 eV too low (28%), and its 0/−1 levels 0.13 eV too high (12%). On SiC those of a C adatom over a second-layer C, which may not be the measured centre, were 2.01 eV too high (62%). Against 46 measured levels of main-group defects in bulk crystals, placed in the middle of such stacks' channels, HSE06 gave a value for 43, and was 0.13 eV off on average (7% of the gap). That missed our marks, but beat predicting no change between like cases. Against 24 measured levels of transition metals placed likewise, HSE06 was 0.18 eV off on average (13% of the gap). That passed our check. Against 9 measured levels in insulators, which are less surely assigned, HSE06 gave a value for 7, and was 0.54 eV off on average (8% of the insulator's calculated gap), mostly too low. That missed our marks, but beat predicting no change between like cases. Against 36 measured valence offsets at insulators, HSE06 was 0.73 eV off on average (36% of their size), mostly too low. That missed our marks, but beat predicting no change between like cases. HSE06's isotropic hyperfine couplings were a median of 22% from 9 measured ones. That missed our marks, but beat predicting no change between like cases. For Al₂O₃ on As-terminated In₀.₅Ga₀.₅As(001), the HSE06 barrier for holes from In₀.₅Ga₀.₅As into amorphous Al₂O₃, as a mean over its interfaces, is 1.17 eV (44%) over one laboratory's measurement. For Al₂O₃ on As-terminated In₀.₅Ga₀.₅As(001), the HSE06 barrier for electrons from the valence edge of In₀.₅Ga₀.₅As into amorphous Al₂O₃, as a mean over its interfaces, is 1.76 eV (52%) under the median of 2 laboratories' measurements. On Al₂O₃ on As-terminated In₀.₅Ga₀.₅As(001): Its faces' As was allowed to bond to the film's metal but not to O, which sets a large dipole. Seven As atoms there are threefold. In HSE06 the film's bands, and probably its defects' levels with them, lie 1.7 eV lower against the channel than on a cation-terminated (001) face, and the barrier for electrons is 1.1 eV in place of 2.8. Measured barriers are nearer the latter."], "members": [{"member": "O", "note": "Bare: In HSE06 these atoms have left their sites in the clean stack, by up to 1.6 Å: in charge −1, Ga94. The energies and levels of such a charge include that rearrangement. Bare: In charge 0 the atoms ended in different forms in HSE06 and r²SCAN, so part of their difference is one of structure. With the passivant: In charge 0 the atoms ended in different forms in HSE06 and r²SCAN, so part of their difference is one of structure.", "HSE06": 0.26, "HISS": 0.39, "TASK": 0.16, "r²SCAN": -0.04}, {"member": "S", "HSE06": 0.17, "HISS": 0.25, "TASK": 0.0, "r²SCAN": -0.05}], "agreement": {"margin": 0.05, "HISS against HSE06": {"on_each_member's_sign": {"agree": 2, "disagree": 0}, "on_each_pair's_order": {"agree": 1, "disagree": 0}, "mean_difference": 0.105, "mean_absolute_difference_as_percent_of_the_mean_size": 48.8, "mean_absolute_difference_in_changes_between_members_as_percent_of_their_mean_size": 55.6}, "TASK against HSE06": {"on_each_member's_sign": {"agree": 1, "disagree": 0, "too_close_to_tell": 1}, "on_each_pair's_order": {"agree": 1, "disagree": 0}, "mean_difference": -0.135, "mean_absolute_difference_as_percent_of_the_mean_size": 62.8, "mean_absolute_difference_in_changes_between_members_as_percent_of_their_mean_size": 77.8}, "r²SCAN against HSE06": {"on_each_member's_sign": {"agree": 0, "disagree": 0, "too_close_to_tell": 2}, "on_each_pair's_order": {"agree": 0, "disagree": 0, "too_close_to_tell": 1}, "mean_difference": -0.26, "mean_absolute_difference_as_percent_of_the_mean_size": 120.9, "mean_absolute_difference_in_changes_between_members_as_percent_of_their_mean_size": 88.9}}}]}